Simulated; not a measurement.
{"material": "amorphous Sn₄₅Zn₃₄In₂₁ oxide", "family": "amorphous oxide semiconductors", "design": {"base": "Sn", "second": "Zn", "second_percent": 34, "third": "In", "third_percent": 21, "fourth": null, "fourth_percent": 0}, "nominal_atomic_percent": {"In": 8.22, "O": 60.86, "Sn": 17.61, "Zn": 13.31}, "method": "One cell of this glass, which learned potentials quenched from the melt and DFT then relaxed. One cell's values scatter about the glass's. Springs kept the hot anions from pairing. So fast a quench leaves more disorder than a real glass has, and the composition may really crystallise or unmix. VASP then calculated the cells in r²SCAN+rVV10 at one k-point, without spin. A cell counts as relaxed if no force is over 0.15 eV/Å. A learned potential proposes how the ions follow a strain or a field, and directions in which it slides are pinned. That can leave one cell's modulus a fifth too high. The moduli are Voigt's averages, an upper bound. Neighbours are counted within 1.32 times the cation's usual distance to its three nearest anions, and their means are over the cations. The mean bond length averages each kind of bond's median. The formation energy is from the elements' crystals and molecules, whose runs had their own cutoff and k-meshes, with no correction. The electrons' responses are plain r²SCAN's. ε∞ is from our DFT code, by perturbation theory on a 3×3×3 mesh, with the cells as VASP had relaxed them. The ions' part of κ is VASP's, with Born charges from a finite field at one k-point. The spectrum is VASP's, of independent electrons on a 3×3×3 mesh, with the empty bands raised by HSE06's shift. Tauc's line is fitted where α is 30,000 to 200,000 per cm, and no gap is given where it ends well below the cells' lowest transitions. The index is at 633 nm, from our DFT code's ε∞, with that spectrum's dispersion.", "check_against_measurements": {"summary": "Against measurements on dense films and bulk glasses of oxides and oxynitrides, this method's mean error, and its root-mean-square error in a change, were: density 1% low and 5% (45 cases); Young's modulus 18% low and 21% (29 cases); index 1% high and 3% (34 cases); dielectric constant κ 3% low and 37% (76 cases); Tauc gap 13% low and 23% (31 cases, and 1 with no value). Over amorphous materials of all sorts, they were 1% high and 2% for 50 bond lengths, and 1% high and 13% for 53 coordination numbers. No formation energy or thermal conductivity was compared. Those cases had ε∞ from VASP's finite field at one k-point, so the index and κ with our DFT code's ε∞ haven't been compared with measurements.", "properties": {"density": {"bar": "met", "least_change_taken_as_resolved": "12%"}, "Young's modulus": {"bar": "missed, with an error in a change of 21% (23% among films), against a bar of 11% and 64% for predicting no change", "least_change_taken_as_resolved": "26%"}, "refractive index": {"bar": "missed, with an error in a change of 4.1% among films, against a bar of 3.5% and 19% for predicting no change", "least_change_taken_as_resolved": "7%"}, "dielectric constant κ": {"bar": "missed, with an error in a change of 37% (45% among films), against a bar of 15% and 90% for predicting no change", "least_change_taken_as_resolved": "57%"}, "mean bond length": {"bar": "missed, with an error in a change of 2.7% among films, against a bar of 2% and 22% for predicting no change", "least_change_taken_as_resolved": "4%"}, "mean coordination number": {"bar": "missed, with an error in a change of 13% (15% among films), against a bar of 10% and 69% for predicting no change", "least_change_taken_as_resolved": "17%"}}}, "atoms_in_the_cell": {"In": 8, "O": 61, "Sn": 18, "Zn": 13}, "density_g_per_cm3": 6.472, "youngs_modulus_gpa": 119.766, "mean_coordination": 5.41, "mean_bond_length_angstrom": 2.077, "formation_energy_ev_per_atom": -1.717, "static_dielectric_constant": 15.93, "refractive_index": 2.14, "bulk_modulus_gpa": 109.921, "shear_modulus_gpa": 45.421, "electronic_dielectric_constant": 4.344, "hse06_gap_between_levels_at_gamma_ev": 1.886, "failures": [], "structure_from_the_learned_potential": {"cubic_cell_side_angstrom": 10.774, "positions_angstrom": {"In": [[4.578, 8.308, 3.249], [10.337, 9.412, 5.81], [10.019, 5.918, 0.798], [1.411, 3.23, 9.015], [6.535, 5.684, 1.665], [1.436, 6.169, 3.755], [1.415, 6.834, 8.654], [2.886, 5.77, 0.69]], "O": [[10.176, 4.14, 2.001], [5.982, 8.898, 4.996], [0.934, 8.284, 4.584], [6.678, 3.701, 8.158], [6.762, 7.671, 0.554], [8.821, 9.428, 2.293], [10.402, 3.126, 4.456], [0.966, 6.023, 10.514], [1.021, 4.92, 7.861], [7.757, 2.783, 10.726], [3.879, 9.247, 7.18], [2.993, 4.052, 10.053], [7.778, 7.161, 7.399], [1.248, 1.013, 9.429], [9.737, 10.651, 10.587], [3.81, 10.377, 9.728], [5.595, 6.086, 6.302], [10.601, 7.632, 7.306], [5.022, 2.267, 10.174], [2.886, 6.899, 7.129], [2.384, 2.037, 4.068], [3.34, 7.339, 9.942], [4.798, 1.091, 4.62], [9.197, 10.116, 7.516], [7.021, 3.892, 2.762], [2.09, 4.673, 2.435], [4.686, 2.013, 2.138], [2.24, 4.357, 5.287], [7.146, 1.193, 2.584], [8.952, 8.111, 9.936], [6.773, 10.72, 10.64], [3.882, 3.978, 7.468], [5.875, 6.744, 3.314], [9.316, 4.498, 7.191], [0.173, 7.156, 2.35], [8.967, 1.997, 7.872], [6.535, 0.095, 7.181], [4.832, 3.704, 5.072], [10.242, 1.468, 2.07], [8.411, 5.431, 10.042], [8.784, 7.922, 5.037], [7.907, 5.414, 5.134], [4.338, 9.957, 1.816], [7.324, 2.527, 5.37], [4.907, 4.839, 0.679], [1.439, 10.181, 6.409], [6.168, 8.659, 8.785], [1.372, 2.394, 6.971], [3.073, 7.584, 1.877], [5.509, 6.022, 9.024], [9.163, 0.175, 4.953], [10.695, 5.662, 5.099], [1.548, 10.666, 2.666], [8.492, 6.155, 2.24], [1.411, 8.991, 8.825], [1.843, 2.139, 1.203], [3.761, 1.082, 7.229], [3.277, 6.915, 4.591], [3.464, 9.664, 4.401], [1.343, 9.321, 0.559], [10.251, 3.076, 9.885]], "Sn": [[2.461, 10.591, 8.159], [9.35, 6.374, 6.4], [6.342, 1.666, 0.799], [8.53, 3.698, 8.945], [6.017, 2.518, 3.803], [7.215, 6.989, 9.424], [0.745, 0.44, 0.792], [8.083, 9.341, 0.487], [3.249, 2.499, 5.927], [4.957, 4.113, 9.238], [8.128, 1.032, 6.402], [0.921, 2.978, 2.875], [3.778, 5.437, 5.988], [2.54, 8.53, 5.804], [6.784, 7.115, 5.061], [3.286, 8.979, 0.303], [0.372, 3.959, 6.168], [3.407, 0.524, 3.151]], "Zn": [[5.003, 10.397, 5.946], [8.879, 0.458, 3.09], [8.83, 4.464, 3.551], [10.28, 9.029, 8.895], [7.472, 9.111, 7.389], [4.488, 7.63, 8.304], [1.242, 8.763, 2.539], [9.231, 7.719, 3.139], [3.593, 2.907, 0.786], [6.648, 4.241, 6.275], [5.61, 10.581, 9.007], [9.372, 2.773, 0.917], [10.03, 0.97, 9.019]]}}, "structure_relaxed_by_dft": {"cubic_cell_side_angstrom": 10.779, "positions_angstrom": {"In": [[4.585, 8.311, 3.247], [10.337, 9.413, 5.818], [10.027, 5.922, 0.797], [1.399, 3.237, 9.034], [6.538, 5.681, 1.669], [1.435, 6.167, 3.754], [1.415, 6.836, 8.653], [2.894, 5.772, 0.685]], "O": [[10.201, 4.147, 2.004], [5.981, 8.908, 5.0], [0.927, 8.284, 4.587], [6.681, 3.69, 8.159], [6.761, 7.682, 0.565], [8.838, 9.428, 2.296], [10.411, 3.125, 4.46], [0.971, 6.017, 10.516], [1.017, 4.92, 7.866], [7.745, 2.805, 10.737], [3.875, 9.245, 7.183], [3.0, 4.06, 10.041], [7.778, 7.165, 7.407], [1.246, 1.018, 9.437], [9.741, 10.648, 10.588], [3.794, 10.39, 9.734], [5.594, 6.102, 6.305], [10.603, 7.636, 7.306], [5.022, 2.249, 10.159], [2.877, 6.889, 7.119], [2.386, 2.032, 4.076], [3.351, 7.337, 9.944], [4.812, 1.082, 4.615], [9.199, 10.126, 7.529], [7.028, 3.899, 2.779], [2.109, 4.671, 2.434], [4.691, 2.012, 2.136], [2.229, 4.363, 5.291], [7.154, 1.193, 2.583], [8.955, 8.108, 9.949], [6.779, 10.728, 10.651], [3.89, 3.98, 7.458], [5.894, 6.754, 3.315], [9.316, 4.502, 7.201], [0.176, 7.152, 2.347], [8.987, 2.011, 7.863], [6.535, 0.106, 7.199], [4.825, 3.711, 5.055], [10.253, 1.474, 2.065], [8.42, 5.436, 10.038], [8.788, 7.931, 5.038], [7.909, 5.418, 5.14], [4.341, 9.967, 1.809], [7.325, 2.519, 5.373], [4.915, 4.823, 0.679], [1.434, 10.189, 6.411], [6.161, 8.662, 8.804], [1.374, 2.394, 6.979], [3.074, 7.587, 1.878], [5.515, 6.014, 9.028], [9.176, 0.18, 4.96], [10.694, 5.663, 5.101], [1.554, 10.678, 2.66], [8.495, 6.151, 2.232], [1.414, 8.987, 8.819], [1.854, 2.14, 1.199], [3.761, 1.078, 7.218], [3.285, 6.915, 4.581], [3.462, 9.662, 4.397], [1.343, 9.333, 0.553], [10.25, 3.082, 9.902]], "Sn": [[2.454, 10.599, 8.159], [9.351, 6.378, 6.407], [6.34, 1.668, 0.797], [8.532, 3.699, 8.952], [6.02, 2.517, 3.803], [7.213, 6.991, 9.436], [0.746, 0.446, 0.785], [8.09, 9.347, 0.491], [3.246, 2.51, 5.932], [4.96, 4.102, 9.233], [8.132, 1.033, 6.411], [0.931, 2.98, 2.874], [3.782, 5.441, 5.975], [2.538, 8.535, 5.802], [6.79, 7.126, 5.071], [3.282, 8.979, 0.298], [0.36, 3.956, 6.177], [3.413, 0.522, 3.157]], "Zn": [[5.009, 10.406, 5.963], [8.894, 0.462, 3.096], [8.846, 4.457, 3.562], [10.289, 9.035, 8.912], [7.474, 9.121, 7.428], [4.493, 7.626, 8.291], [1.226, 8.772, 2.538], [9.234, 7.71, 3.141], [3.598, 2.913, 0.782], [6.661, 4.243, 6.276], [5.601, 10.599, 9.021], [9.357, 2.785, 0.933], [10.029, 0.969, 9.02]]}}, "run_times": ["r²SCAN response to a field in our DFT code, 4 runs (97 to 100 atoms): 27 to 34 s each on one H100."]}